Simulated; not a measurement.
{"formula": "Ti4Ni2N", "space_group": "Fd-3m", "property": "Bader charges", "method": {"name": "r²SCAN, with Bader's analysis of the density", "program": "our DFT code", "known_error": "In our tests on over 100 crystals, our DFT code's and VASP's mean charges of an element differed by 0.01 e in the median, and by about 0.3 e at most, in perchlorates, where our DFT code's match a calculation with all the electrons."}, "notes": ["Sites are numbered by element in the order of the structure's list, and are given only where an element's atoms differ by 0.05 e or more.", "A Bader charge is not an oxidation state: in a salt it's usually smaller, and in an alloy it also counts how the atoms share the space.", "Our own script averages the atoms' charges, and gives any maximum of the density on a bond between two like atoms of a non-metal or metalloid to those atoms.", "Electrons between the atoms, as in an electride, count as an atom's unless the density has a maximum there."], "values": {"mean_charges_e": {"Ti": 1.31, "Ni": -1.69, "N": -1.88}, "charges_of_unlike_sites_e": {"Ti1": 1.17, "Ti2": 1.36}, "mean_basin_volumes_Å3": {"Ti": 10.3, "Ni": 18.3, "N": 11.2}}, "structure": {"origin_choice": 2, "cell": {"a": 11.252}, "sites": [["Ti", "16c", 0, 0, 0], ["Ti", "48f", 0.4421, 0.125, 0.125], ["Ni", "32e", 0.212, 0.212, 0.212], ["N", "16d", 0.5, 0.5, 0.5]], "relaxed_in": "r²SCAN", "starting_structure": "a calculated one from the Alexandria database"}, "ground_state": {"method": "r²SCAN", "program": "our DFT code", "energy_above_hull_meV_per_atom": 0, "magnetic_order": "none"}, "run_times": {"this_property": ["Our DFT code, r²SCAN single point with Bader charges (28 atoms, 7×7×7 k-mesh): 13 s on 16 vCPUs (AMD EPYC)."]}}